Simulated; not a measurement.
{"formula": "Ta2C", "space_group": "P-3m1", "property": "the formation energy and the cohesive energy", "method": {"name": "the RPA on formation and cohesion, starting from the crystal as relaxed in r²SCAN", "program": "VASP 6.6.1", "as_run": ["VASP calculated the energy by the RPA, with exact exchange, on r²SCAN's orbitals, for the structure that r²SCAN relaxed, and moved no atom."], "by_quantity": ["formation energy, cohesive energy: RPA"], "in_general": "Exact exchange plus correlation in the random-phase approximation (RPA), on r²SCAN's orbitals, for the relaxed crystal, its elements and most free atoms, without vibrations. It takes metals and magnets. In our tests it missed 41 measured formation enthalpies by 0.05 eV per atom on average, and r²SCAN by 0.07. Twelve light insulators' cohesive energies were 0.1 to 0.4 eV per atom below the measurements in Goldzak et al. (2022). VASP gives the exchange and correlation energies. In a second check, our DFT code repeats them for the crystal and most elements, but no free atom. Our own scripts combine and extrapolate runs with several cutoffs, k-meshes, boxes and frozen cores.", "caveats": ["The error is judged from the changes with the k-mesh and from tests against a second program. The cohesive energy's error also has an allowance for the free atoms, which is largest, and partly a guess, for an open d shell. Both errors leave out the RPA's own error.", "The RPA's orbitals, r²SCAN's and not PBEsol's, were chosen here partly because they matched measured energies and volumes slightly better, in tests that may have included this crystal."]}, "notes": ["VASP calculated the energy by the RPA, with exact exchange, on r²SCAN's orbitals, for the structure that r²SCAN relaxed, and moved no atom.", "The error is judged from the changes with the k-mesh and from tests against a second program. The cohesive energy's error also has an allowance for the free atoms, which is largest, and partly a guess, for an open d shell. Both errors leave out the RPA's own error. The calculations went as far as 144 k-points for Ta₂C."], "structure": {"cell": {"a": 3.11, "c": 4.943}, "sites": [["Ta", "2d", "1/3", "2/3", 0.2534], ["C", "1a", 0, 0, 0]], "relaxed_in": "r²SCAN", "starting_structure": "a measured one from the Crystallography Open Database"}, "values": {"formation_energy_by_the_RPA_in_eV_per_atom": -0.7, "cohesive_energy_by_the_RPA_in_eV_per_atom": 8.45}, "notes_on_the_results": {"notes": ["Formation energy by the RPA: −0.70 ± 0.03 eV per atom, from bcc Ta (space group Im-3m) and graphite (space group P6_3/mmc), whose energies were found beforehand. Solid Ta and C are as r²SCAN+rVV10 relaxed them.", "r²SCAN itself gives a formation energy of −0.698 eV per atom.", "Cohesive energy by the RPA: 8.45 ± 0.18 eV per atom, from free atoms, without zero-point motion. For comparison, it gives 8.1 ± 0.3 for bcc Ta and 7.10 for graphite, in eV per atom.", "r²SCAN itself gives a cohesive energy of 8.54 eV per atom. On the same structure as the RPA, exact exchange alone gives 4.6 eV per atom. All of these leave out spin–orbit coupling, which lowers a free atom of Ta, whose shell is open. That alone would make a measured cohesive energy lower, by up to about 0.30 eV per atom."], "on_the_method": {"uncertainty_of_the_calculation": {"formation energy": "0.03 eV per atom", "cohesive energy": "0.18 eV per atom"}}}, "run_times": {"this_calculation": ["Choice of k-meshes: 1 s on 4 vCPUs (AMD EPYC).", "VASP, r²SCAN ground state (3 atoms, 3,888 k-points): 65 s on 16 vCPUs (AMD EPYC).", "VASP, RPA@r²SCAN total energy with its ground state (3 atoms, 3×3×3 k-mesh, 540 eV cutoff, all bands, 360 eV response cutoff): 4.0 min on 16 vCPUs (AMD EPYC).", "VASP, RPA@r²SCAN total energy at reduced cutoffs with its ground state, 3 runs (3 atoms, 400 eV cutoff, bands to 220 eV, 150 eV response cutoff): from 33 s (3×3×3 k-mesh) to 3.1 min (144 k-points) on 16 vCPUs (AMD EPYC), summing to 4.8 min.", "Together these used 2.7 vCPU-hours."]}}